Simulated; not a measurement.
{"formula": "TlIn2GaBr4", "space_group": "P2/m", "property": "spin–orbit splittings at the band edges", "method": {"name": "r²SCAN with spin–orbit coupling", "program": "dft", "known_error": "In our tests on 11 semiconductors with no atom heavier than tellurium, r²SCAN's split-off energies were typically 5% under the measured ones (in Carrier and Wei, arXiv:cond-mat/0403409), while its gaps are usually too narrow, and its spin splittings have had only one test against measurement (Sakano et al., arXiv:1205.3005)."}, "notes": ["The bands, and so the gap, were made self-consistent with spin–orbit coupling, with no atom moved.", "The crystal has an inversion, which with time reversal keeps every level twofold, so no band's spins are split.", "Coordinates of k are in the reciprocal axes of the conventional cell.", "The remaining notes are on the crystal's structure and ground state.", "Without spin–orbit coupling, the gap in r²SCAN+rVV10 of a halide of Tl or Pb is typically about 10% too narrow."], "structure": {"cell": {"a": 7.931, "b": 4.568, "c": 7.967, "beta": 109.27}, "sites": [["Tl", "1a", 0, 0, 0], ["In", "1f", 0, 0.5, 0.5], ["In", "1g", 0.5, 0, 0.5], ["Ga", "1e", 0.5, 0.5, 0], ["Br", "2m", 0.2622, 0, 0.7604], ["Br", "2n", 0.258, 0.5, 0.2457]], "relaxed_in": "r²SCAN+rVV10", "starting_structure": "a calculated one from the Alexandria database"}, "values": {"r²SCAN_gap_without_the_coupling_eV": 1.43, "r²SCAN_gap_with_the_coupling_eV": 1.34, "valence_top_at": "Γ", "conduction_bottom_at": "zone-boundary point k = (0.5, 0.5, −0.5)", "valence_spin_splitting_meV": 0, "valence_spin_splitting_coefficient_α_eV_Å": 0, "conduction_spin_splitting_meV": 0, "conduction_spin_splitting_coefficient_α_eV_Å": 0}, "ground_state": {"method": "r²SCAN+rVV10", "program": "dft", "energy_above_hull_meV_per_atom": 111, "magnetic_order": "none"}, "notes_on_the_results": {"notes": ["Without the coupling, neither edge is a threefold level that lies clear of the other bands, so no split-off energy is given."]}, "run_times": {"this_property": ["r²SCAN single point, 2 runs (8 atoms): 8 s (32 k-points) and 18 s (128 k-points) on 4 vCPUs (Intel Xeon).", "r²SCAN single point with band energies (8 atoms, 32 k-points, bands at 102 k-points): 7 s on 16 vCPUs (Intel Xeon).", "r²SCAN single point with band energies (8 atoms, 32 k-points, bands at 23 k-points): 11 s on 4 vCPUs (Intel Xeon).", "r²SCAN+SOC single point with band energies (8 atoms, 32 k-points, with a search for the band edges over many further k-points): 18 s on 16 vCPUs (Intel Xeon).", "Together these used 9.1 vCPU-minutes."]}}